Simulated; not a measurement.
{"formula": "Sc6PtZn5", "space_group": "Cmmm", "property": "electric field gradients and quadrupole couplings", "method": {"name": "r²SCAN", "program": "dft", "known_error": "These runs use's own PAW data, which differ from the ground state's."}, "notes": ["The gradients are for atoms at rest. Vzz is the tensor's principal value of largest size. A coupling is the size of eQVzz/h, for the isotope's tabulated quadrupole moment Q (Stone, IAEA, INDC(NDS)-0833, 2021). A site's number counts its element's sites in the structure's order.", "Spin–orbit coupling is left out, which can move the gradients at and beside Pt. In our tests it moved some heavy elements' by next to nothing, and Bi's in Bi₂Se₃ by over half.", "We haven't compared a gradient at Pt with measurement, so the known error doesn't cover it."], "caution": "Some of these results are doubtful; see the notes after them.", "values": {"sites": {"Sc1": {"Vzz_1e21_V_per_m2": -1.25, "asymmetry": 0.93, "isotope": "45Sc", "quadrupole_coupling_size_MHz": 6.67, "highest_NQR_line_MHz": 1.3}, "Sc2": {"Vzz_1e21_V_per_m2": -1.01, "asymmetry": 0.15, "isotope": "45Sc", "quadrupole_coupling_size_MHz": 5.37, "highest_NQR_line_MHz": 1.15}, "Pt": {"Vzz_1e21_V_per_m2": 4.27, "asymmetry": 0.3, "Vzz_axis": "along b"}, "Zn1": {"Vzz_1e21_V_per_m2": 2.3, "asymmetry": 0.13, "isotope": "67Zn", "quadrupole_coupling_size_MHz": 6.8, "highest_NQR_line_MHz": 2.03}, "Zn2": {"Vzz_1e21_V_per_m2": -1.3, "asymmetry": 0.43, "isotope": "67Zn", "quadrupole_coupling_size_MHz": 3.84, "highest_NQR_line_MHz": 1.11}, "Zn3": {"Vzz_1e21_V_per_m2": null}}}, "structure": {"cell": {"a": 4.691, "b": 14.051, "c": 6.648}, "sites": [["Sc", "4k", 0, 0, 0.2455], ["Sc", "8n", 0, 0.3358, 0.2485], ["Pt", "2b", 0.5, 0, 0], ["Zn", "2c", 0.5, 0, 0.5], ["Zn", "4i", 0, 0.1717, 0], ["Zn", "4j", 0, 0.168, 0.5]], "relaxed_in": "r²SCAN", "starting_structure": "a calculated one from the Alexandria database"}, "ground_state": {"method": "r²SCAN", "program": "dft", "energy_above_hull_meV_per_atom": 0, "magnetic_order": "none"}, "notes_on_the_results": {"notes": ["In 10²¹ V/m², Vzz comes out as +0.11 (asymmetry 0.36) at Zn3. That isn't given as a value, since it changes much with the k-points.", "At Pt, a coarser mesh of k-points changes the gradient by 6%.", "By Löwdin's projections in the DFT code, Pt's d orbitals hold 9.00 electrons, and dxy + dx²−y² − (dxz + dyz)/2 − dz² is 0.00, with z along the axis of Vzz. These counts move charge from anions to cations, so they compare only between sites with like neighbours, and to about 0.03 electron. A positive imbalance makes Vzz more positive, but uneven p orbitals, which aren't counted, often outweigh it.", "The gradient at Pt is what is left of large parts that cancel.", "At Sc1, Sc2, Zn1 and Zn2, a coarser mesh of k-points may change the gradient by up to a quarter, or by 0.04 × 10²¹ V/m² where it is small.", "Where the asymmetry is near 1, Vzz's sign and axis say little."]}, "run_times": {"this_property": ["r²SCAN single point with electric field gradients (12 atoms, 900 k-points): 70 s on 4 vCPUs (Intel Xeon).", "r²SCAN single point with electric field gradients on a coarser k-mesh as a check (12 atoms, 432 k-points): 70 s on 4 vCPUs (Intel Xeon).", "r²SCAN single point (12 atoms, 432 k-points): 15 s on 16 vCPUs (AMD EPYC).", "Together these used 13 vCPU-minutes."]}}